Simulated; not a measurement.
{"material": "amorphous SiO₂/largely crystalline HfO₂ with an oxide layer of 75% Be and 25% Sr", "family": "dipole layers between amorphous silica and largely crystalline hafnia", "design": {"dopant": "Be", "codopant": "Sr", "share": 25}, "added_cations_1e14_per_cm2": {"Be": 5.44, "Sr": 1.81}, "method": "Learned potentials made this structure. NEP89 quenched the two films, and PET-MAD relaxed them, and then, with every mass set to 25 u, melted the middle of the stack at 5000 K, held it at 3200 K for 4.5 ps, cooled it to 1400 K in 9 ps and then to 100 K, and relaxed it. r²SCAN at 500 eV (PAW, Γ point, dipole correction) then relaxed it for up to 12 steps, towards 0.12 eV/Å. Atoms tagged 0 stayed where the potentials put them, and those tagged 2 moved as one body. The undoped stacks' and crystalline oxides' values were calculated beforehand in the DFT code, with the same PAW files. A threshold shift is the vacuum step of a blank, which is the same stack with a layer of HfO₂, less this stack's.", "check_against_measurements": "This method missed its check: for six elements, differences between mean shifts were 0.32 V off, where 0.25 was allowed and predicting no change gives 0.44. That supports a large change's direction, and not its size. The other quantities are unchecked. No measured shift was compared for Be. Measured with Sr alone, in other stacks: the most negative of five caps of unknown dose (Kirsch et al., Applied Physics Letters, 2008), whose shifts were 0.25 to 0.6 V in size (Sivasubramani et al., VLSI Symposium 2007).", "limits": "There is no silicon channel, gate metal or fixed charge, and the layer was put at the interface by hand. The potentials have no explicit long-range electrostatics. PET-MAD's energies favour large dipoles more than r²SCAN's do, so it probably exaggerates differences between layers. The slab's free faces can set its gap. The melt's height is fixed by an assumed volume for each oxide, which the added thickness mostly repeats.", "note": "This is one small glass. Its step scatters from glass to glass by 0.6 to 1.2 V, depending on the layer, so only the mean of many is a prediction. A state's shares are as the DFT code divides it among the atoms, and another division would give other shares.", "zero_of_the_shifts": "The blank only adds HfO₂ to HfO₂, which should shift nothing, yet its vacuum step lies 0.26 ± 0.05 V from that of the stack with no layer, for an unknown cause. So the zero of these shifts is unsure by about that much, and those from the blank were mostly more negative than the measured ones.", "threshold_shift_of_all_cells_V": {"mean": -0.321, "standard_error": 0.072, "cells": 128, "mean_from_the_stack_with_no_layer": -0.056}, "r2SCAN": {"vacuum_step_hafnia_less_silica_eV": -0.769, "slab_gap_eV": 4.175, "highest_filled_state_shares": {"Si": 0.0, "O": 0.94, "Hf": 0.05, "Be": 0.0, "Sr": 0.01}, "lowest_empty_state_shares": {"Si": 0.01, "O": 0.45, "Hf": 0.5, "Be": 0.01, "Sr": 0.02}, "threshold_shift_V": -1.01, "largest_force_left_eV_per_angstrom": 0.193, "dopants": {"Be": {"effective_coordination_number": 3.27, "oxygen_bond_angstrom": 1.59, "share_of_its_oxygens_on_Si": 0.44, "share_of_its_oxygens_on_Hf": 0.72}, "Sr": {"effective_coordination_number": 5.63, "oxygen_bond_angstrom": 2.536, "share_of_its_oxygens_on_Si": 0.31, "share_of_its_oxygens_on_Hf": 0.92}}, "Si_O_Si_bridges": 41, "oxygens_on_one_Si": 14, "O_O_bonds": 0}, "structure_from_the_learned_potentials": {"cell_angstrom": [10.5, 10.5, 28.0], "elements": "Si O O Si O O O O O O O O O O Si O O O O Si O Si O Si O O O Si O O Si O Si Si O O O O O Si O O Si Si Si Si Si O O O O O O Si Si O O O Si Si Si Si O O O O O O Si Si O O O O O Hf O O Hf Hf O O O Hf Hf O Hf O Hf O O Hf O O O O O O O O O O Hf Hf O Hf O Hf Hf Hf O O Hf O O O O O O O O Hf O O O O O O Hf O O Hf O Hf Hf O Hf O Hf Hf Hf O O O Be Be O O Be O O O Be Be Sr O O Sr Be O", "tags": "0110000011001011011111110101001001100110111010111110011011000011000001101222211212122212221112222212212111211111211122111211212112221111222121221111111111111111", "positions_angstrom": [[5.218, 5.362, 8.007], [1.482, 6.804, 11.961], [8.543, 4.097, 9.705], [4.324, 3.213, 6.118], [1.137, 1.319, 5.934], [6.629, 0.207, 6.137], [0.399, 10.289, 8.088], [4.559, 6.758, 7.448], [1.92, 5.588, 9.42], [4.762, 9.956, 13.44], [2.836, 3.386, 5.477], [2.194, 7.564, 6.664], [0.888, 8.222, 9.92], [7.838, 1.337, 8.254], [1.891, 3.892, 9.176], [10.052, 6.061, 10.177], [4.456, 1.588, 6.247], [8.994, 9.643, 9.504], [7.768, 6.704, 9.385], [1.829, 1.532, 13.705], [5.082, 5.334, 9.598], [4.695, 9.498, 9.395], [4.133, 10.045, 10.802], [6.229, 1.954, 11.303], [0.028, 6.51, 5.516], [0.22, 1.558, 13.979], [10.154, 7.907, 7.669], [1.036, 6.638, 10.392], [5.563, 3.87, 5.242], [4.366, 4.037, 7.541], [3.995, 0.249, 12.238], [4.326, 9.26, 6.296], [7.028, 4.199, 5.944], [8.92, 5.574, 9.099], [7.749, 8.55, 11.598], [3.38, 8.829, 8.66], [7.637, 2.713, 6.152], [5.855, 8.41, 9.747], [7.211, 2.742, 12.239], [1.472, 2.885, 6.213], [1.822, 8.65, 14.134], [7.035, 0.554, 10.694], [6.953, 7.506, 10.623], [0.607, 7.782, 6.346], [1.601, 7.138, 13.599], [0.201, 0.11, 6.467], [8.354, 0.64, 9.602], [4.572, 4.494, 12.03], [2.439, 0.638, 12.47], [9.737, 3.519, 12.132], [6.416, 6.422, 11.663], [1.792, 2.91, 7.804], [9.182, 0.542, 6.156], [4.6, 4.036, 10.454], [9.642, 3.247, 10.561], [9.522, 5.233, 7.566], [5.712, 2.892, 10.11], [3.187, 3.424, 10.006], [10.381, 8.952, 8.902], [7.81, 1.194, 6.652], [5.103, 0.162, 6.689], [3.623, 8.076, 7.235], [0.593, 3.425, 9.947], [9.326, 1.638, 10.4], [5.194, 0.178, 8.296], [0.514, 9.245, 5.632], [6.644, 5.122, 7.239], [0.252, 3.848, 5.74], [9.777, 5.136, 5.978], [5.15, 10.049, 15.035], [2.686, 6.017, 14.156], [8.309, 4.967, 5.256], [10.39, 6.756, 18.007], [5.441, 8.344, 20.933], [5.442, 5.625, 20.748], [1.944, 6.879, 22.33], [1.944, 5.626, 20.748], [3.597, 9.701, 19.032], [8.963, 5.45, 18.678], [5.439, 1.624, 22.322], [3.712, 6.815, 19.044], [3.689, 0.331, 22.686], [8.918, 9.385, 16.954], [7.19, 9.462, 21.219], [0.192, 4.217, 21.236], [1.938, 3.099, 20.94], [3.504, 8.29, 17.575], [7.188, 2.771, 22.756], [8.938, 1.624, 22.324], [8.941, 3.102, 20.943], [2.395, 3.042, 13.536], [3.739, 4.367, 14.078], [7.425, 6.855, 18.513], [7.19, 8.026, 22.752], [1.934, 0.376, 20.735], [8.945, 5.63, 20.755], [8.938, 0.377, 20.736], [1.943, 8.346, 20.932], [7.866, 7.014, 15.616], [0.189, 2.771, 22.758], [5.439, 0.373, 20.734], [7.022, 9.853, 18.947], [3.691, 4.214, 21.229], [7.38, 5.085, 15.385], [8.076, 1.631, 17.265], [5.562, 5.778, 18.577], [3.693, 8.028, 22.751], [0.442, 6.052, 16.257], [8.823, 2.196, 13.285], [2.042, 5.613, 18.662], [0.221, 4.48, 19.191], [3.618, 4.323, 18.613], [5.442, 6.878, 22.331], [9.205, 4.888, 16.639], [5.346, 7.399, 17.241], [1.904, 9.611, 16.935], [7.188, 0.329, 22.691], [3.694, 5.582, 22.703], [1.545, 4.446, 16.864], [3.863, 3.369, 15.841], [0.092, 1.433, 18.257], [3.692, 9.462, 21.215], [7.168, 4.433, 19.166], [5.501, 1.632, 18.41], [7.192, 5.583, 22.709], [2.184, 6.883, 16.997], [8.942, 8.349, 20.941], [3.968, 9.194, 15.736], [9.052, 0.166, 18.491], [5.442, 3.098, 20.937], [0.199, 5.583, 22.712], [1.938, 1.624, 22.323], [4.911, 1.583, 12.148], [7.233, 8.312, 17.07], [6.304, 2.318, 16.891], [2.52, 0.825, 15.015], [0.193, 9.464, 21.217], [0.186, 0.329, 22.692], [8.944, 6.881, 22.337], [1.8, 0.359, 18.494], [7.191, 4.216, 21.234], [0.197, 9.619, 19.171], [3.689, 2.772, 22.752], [0.196, 8.027, 22.751], [5.798, 5.415, 12.52], [2.979, 3.459, 17.261], [8.136, 3.249, 14.84], [6.214, 4.479, 16.844], [3.486, 1.71, 15.994], [5.802, 5.116, 14.073], [5.089, 1.102, 15.654], [8.295, 0.255, 13.05], [5.815, 0.399, 19.204], [7.656, 10.002, 11.907], [9.088, 8.87, 14.38], [2.71, 1.886, 17.417], [6.576, 9.449, 15.446], [10.299, 2.675, 16.38], [2.405, 9.64, 15.356], [0.169, 6.738, 14.366]]}, "structure_after_r2SCAN": {"cell_angstrom": [10.5, 10.5, 28.0], "elements": "Si O O Si O O O O O O O O O O Si O O O O Si O Si O Si O O O Si O O Si O Si Si O O O O O Si O O Si Si Si Si Si O O O O O O Si Si O O O Si Si Si Si O O O O O O Si Si O O O O O Hf O O Hf Hf O O O Hf Hf O Hf O Hf O O Hf O O O O O O O O O O Hf Hf O Hf O Hf Hf Hf O O Hf O O O O O O O O Hf O O O O O O Hf O O Hf O Hf Hf O Hf O Hf Hf Hf O O O Be Be O O Be O O O Be Be Sr O O Sr Be O", "tags": "0110000011001011011111110101001001100110111010111110011011000011000001101222211212122212221112222212212111211111211122111211212112221111222121221111111111111111", "positions_angstrom": [[5.218, 5.362, 8.007], [1.634, 6.587, 11.782], [8.572, 4.045, 9.743], [4.324, 3.213, 6.118], [1.137, 1.319, 5.934], [6.629, 0.207, 6.137], [0.399, 10.289, 8.088], [4.559, 6.758, 7.448], [1.89, 5.543, 9.248], [5.0, 9.69, 13.245], [2.836, 3.386, 5.477], [2.194, 7.564, 6.664], [0.897, 8.193, 9.895], [7.838, 1.337, 8.254], [1.864, 3.858, 9.16], [10.052, 6.053, 10.139], [4.456, 1.588, 6.247], [8.998, 9.626, 9.504], [7.728, 6.584, 9.35], [1.908, 1.186, 13.569], [5.092, 5.259, 9.588], [4.747, 9.449, 9.336], [4.291, 10.015, 10.732], [6.23, 1.853, 11.306], [0.028, 6.51, 5.516], [0.304, 1.187, 13.848], [10.154, 7.907, 7.669], [1.065, 6.58, 10.269], [5.563, 3.87, 5.242], [4.366, 4.037, 7.541], [4.114, 0.071, 12.204], [4.326, 9.26, 6.296], [7.028, 4.199, 5.944], [8.922, 5.507, 9.099], [7.746, 8.39, 11.506], [3.38, 8.829, 8.66], [7.637, 2.713, 6.152], [5.862, 8.303, 9.638], [7.296, 2.593, 12.183], [1.472, 2.885, 6.213], [2.127, 8.321, 13.87], [7.02, 0.456, 10.645], [6.898, 7.374, 10.562], [0.607, 7.782, 6.346], [1.734, 6.848, 13.415], [0.201, 0.11, 6.467], [8.351, 0.62, 9.598], [4.526, 4.357, 11.939], [2.521, 0.331, 12.318], [9.744, 3.405, 12.218], [6.334, 6.333, 11.63], [1.792, 2.91, 7.804], [9.182, 0.542, 6.156], [4.591, 3.926, 10.379], [9.654, 3.202, 10.635], [9.522, 5.233, 7.566], [5.69, 2.76, 10.093], [3.167, 3.361, 9.947], [10.381, 8.952, 8.902], [7.81, 1.194, 6.652], [5.103, 0.162, 6.689], [3.623, 8.076, 7.235], [0.595, 3.407, 9.994], [9.328, 1.589, 10.432], [5.194, 0.178, 8.296], [0.514, 9.245, 5.632], [6.644, 5.122, 7.239], [0.252, 3.848, 5.74], [9.777, 5.136, 5.978], [5.407, 9.666, 14.849], [2.661, 5.612, 14.023], [8.309, 4.967, 5.256], [10.648, 5.95, 17.803], [5.613, 7.443, 20.539], [5.615, 4.724, 20.354], [2.117, 5.978, 21.936], [2.116, 4.725, 20.354], [3.854, 8.976, 18.673], [9.114, 4.654, 18.3], [5.611, 0.723, 21.928], [3.844, 6.151, 18.66], [3.862, -0.57, 22.292], [9.121, 8.612, 16.629], [7.362, 8.561, 20.824], [0.364, 3.316, 20.842], [2.111, 2.198, 20.546], [3.675, 7.664, 17.167], [7.36, 1.87, 22.362], [9.11, 0.723, 21.93], [9.113, 2.201, 20.549], [2.396, 2.716, 13.368], [3.77, 3.979, 13.953], [7.562, 6.06, 18.179], [7.362, 7.125, 22.358], [2.107, -0.525, 20.341], [9.117, 4.729, 20.36], [9.11, -0.524, 20.341], [2.115, 7.445, 20.538], [7.971, 6.426, 15.273], [0.361, 1.87, 22.363], [5.612, -0.528, 20.34], [7.196, 8.99, 18.568], [3.863, 3.313, 20.834], [7.409, 4.543, 15.107], [8.398, 0.93, 17.084], [5.635, 5.117, 18.224], [3.865, 7.127, 22.357], [0.589, 5.518, 15.895], [8.89, 1.858, 13.218], [2.13, 5.01, 18.303], [0.327, 3.594, 18.771], [3.79, 3.666, 18.316], [5.614, 5.977, 21.937], [9.376, 4.338, 16.224], [5.49, 6.736, 16.872], [2.101, 9.05, 16.602], [7.36, -0.572, 22.297], [3.867, 4.682, 22.309], [1.728, 3.913, 16.521], [3.976, 2.864, 15.596], [0.32, 0.68, 18.071], [3.864, 8.561, 20.82], [7.389, 3.436, 18.676], [5.767, 0.816, 18.122], [7.364, 4.682, 22.314], [2.278, 6.352, 16.666], [9.114, 7.448, 20.546], [4.206, 8.79, 15.482], [9.305, -0.635, 18.178], [5.614, 2.197, 20.543], [0.371, 4.682, 22.318], [2.11, 0.723, 21.929], [4.944, 1.48, 12.215], [7.377, 7.645, 16.811], [6.703, 1.816, 16.863], [2.7, 0.444, 14.804], [0.365, 8.563, 20.822], [0.359, -0.572, 22.298], [9.116, 5.98, 21.943], [2.041, -0.301, 18.199], [7.363, 3.315, 20.84], [0.431, 8.796, 18.791], [3.861, 1.871, 22.358], [0.368, 7.126, 22.356], [5.711, 5.289, 12.452], [3.213, 2.855, 17.033], [8.044, 2.585, 14.843], [6.252, 3.975, 16.555], [3.761, 1.227, 15.774], [5.804, 4.787, 13.923], [5.364, 0.692, 15.478], [8.294, -0.0, 12.936], [5.942, -0.488, 18.818], [7.597, 9.84, 11.791], [8.969, 8.354, 14.014], [2.94, 1.299, 17.213], [6.78, 8.934, 15.231], [10.568, 2.096, 16.334], [2.631, 9.238, 15.088], [0.272, 6.526, 14.131]]}, "run_times": ["melt and quench of 2 cells with the learned potential PET-MAD, 64 runs (160 atoms): 2,404 to 5,234 s each on 4 vCPUs (AMD EPYC, Intel Xeon).", "r²SCAN relaxation, 128 runs (160 atoms): 104 to 851 s each on 16 vCPUs (AMD EPYC, Intel Xeon).", "HSE06 single point, 4 runs (160 atoms): 372 to 573 s each on 16 vCPUs (AMD EPYC, Intel Xeon)."]}